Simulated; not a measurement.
{"formula": "TaHSeS", "space_group": "R3m", "property": "Bader charges", "method": {"name": "r²SCAN+rVV10, with Bader's analysis of the density", "program": "our DFT code", "known_error": "In our tests on over 100 crystals, our DFT code's and VASP's mean charges of an element differed by 0.01 e in the median, and by about 0.3 e at most, in perchlorates, where our DFT code's match a calculation with all the electrons."}, "notes": ["A Bader charge is not an oxidation state: in a salt it's usually smaller, and in an alloy it also counts how the atoms share the space.", "Our own script averages the atoms' charges, and gives any maximum of the density on a bond between two like atoms of a non-metal or metalloid to those atoms.", "The values leave out spin–orbit coupling.", "The remaining notes are on the crystal's structure and ground state.", "The gap in r²SCAN+rVV10 is typically 20 to 30% too narrow, by our tests.", "With spin–orbit coupling a gap in r²SCAN+rVV10 is usually too narrow, so it needn't be nearer the real one than the gap without."], "values": {"mean_charges_e": {"Ta": 1.97, "H": -0.47, "Se": -0.65, "S": -0.86}, "mean_basin_volumes_Å3": {"Ta": 11.3, "H": 4.2, "Se": 25.2, "S": 23.6}}, "structure": {"cell": {"a": 3.373, "c": 19.578}, "sites": [["Ta", "3a", 0, 0, 0], ["H", "3a", 0, 0, 0.3365], ["Se", "3a", 0, 0, 0.7574], ["S", "3a", 0, 0, 0.5852]], "relaxed_in": "r²SCAN+rVV10", "starting_structure": "a calculated one from the Alexandria database"}, "ground_state": {"method": "r²SCAN+rVV10", "program": "our DFT code", "energy_above_hull_meV_per_atom": 1, "magnetic_order": "none"}, "run_times": {"this_property": ["Our DFT code, r²SCAN+rVV10 single point with Bader charges (4 atoms, 722 k-points): 16 s on 4 vCPUs (Intel Xeon)."]}}